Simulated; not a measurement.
{"formula": "Cu2GeS3", "space_group": "Imm2", "property": "point defect", "of": {"defect": "S vacancy", "site": ["S", "4d", 0, 0.1678, 0.2562]}, "method": {"name": "r²SCAN supercell at one k-point, searched from several starting structures in PBEsol, corrected for its size, and set against HSE06's band edges", "program": "VASP 6.6.1, with our DFT code for the band edges and the permittivity, and pydefect 0.10.1 for the correction", "known_error": "Seven anion vacancies' levels were 0.6 eV from measured ones on average; formation energies were 0.5 eV off for Schottky and Frenkel pairs, nearly all in halides, and a like calculation of neutral oxygen vacancies was 0.8 eV off; those tests had no host whose gap r²SCAN closes."}, "notes": ["The remaining notes are on the crystal's structure and ground state.", "r²SCAN puts Cu's and Ag's filled d levels too high, so such a compound's gap is typically 0.6 to 1.1 eV too narrow, and can close."], "caution": "Some of these results are doubtful; see the notes after them.", "values": {"host_band_gap_eV": 0.65, "stable_charges": [0], "further_charges_may_be_stable": true, "transition_levels": [], "formation_energy_with_fermi_level_at_valence_band_top_eV": {"0": 1.1}, "formation_energy_with_fermi_level_in_mid_gap_eV": 1.1, "growth_for_these_energies": {"favours_the_defect": "most", "chemical_potentials_from_elements_at_0_K_eV": {"S": -0.6}, "in_equilibrium_with": ["the phases into which the crystal would decompose, in its place", "elemental Ge", "solid GeS₂ from the Materials Project"]}}, "structure": {"cell": {"a": 3.748, "b": 11.105, "c": 5.277}, "sites": [["Cu", "4d", 0, 0.3334, 0], ["Ge", "2a", 0, 0, 0.0304], ["S", "2b", 0, 0.5, 0.2591], ["S", "4d", 0, 0.1678, 0.2562]], "relaxed_in": "r²SCAN", "starting_structure": "a calculated one from the Materials Project"}, "ground_state": {"method": "r²SCAN", "program": "our DFT code", "energy_above_hull_meV_per_atom": 11, "magnetic_order": "none"}, "notes_on_the_results": {"notes": ["Charges from +2 to 0 were calculated, in a supercell of 54 atoms whose images lie 11.1 Å apart. There, at one mean-value k-point, away from Γ, VASP relaxed seven defect structures with PBEsol, and then, with r²SCAN, the best at each charge that the defect held. A relaxation stops, often at its first step in the second functional, once it is predicted to gain under 4 meV more in the first or 8 meV in the second, and that gain is counted. One that runs out of steps may have up to 50 meV left. The size correction (after Kumagai and Oba) uses a static permittivity of 9.1 to 12.6 by axis, from our DFT code's perturbation theory with r²SCAN. That functional gives this crystal next to no gap, so the permittivity is a rough one, from a coarse k-mesh that avoids the points of high symmetry, and with the response to a field in HSE06. Of two sites it is on the one that is lowest at a charge of +2, by 0.04 eV in PBEsol. Its other charges were started only there, and on another site its levels may differ.", "Aligned by the mean electrostatic potential, HSE06's valence-band top lies 0.62 eV below r²SCAN's, and its conduction-band bottom 0.04 eV above r²SCAN's, whose bands overlap by 0.02 eV with the supercell's settings. Since its bands meet or nearly do, r²SCAN's edges needn't be the same states as HSE06's, so whatever rests on them is rough. Unless it is said below, a deep level stays put while those edges move, so its depth changes by that edge's shift.", "The defect is neutral at every Fermi level, with no level in the gap.", "At a charge of 0, its nearest Ge (at first 2.21 Å away) moves about 0.45 Å inwards, and its 3 nearest Cu (at first 2.28 Å away) move about 0.5 Å outwards.", "These energies put the crystal 11 meV per atom above its competing phases of other formulas, which is within the functional's error, so it is taken as level with them, which narrows the chemical potentials' range or fixes them.", "No run was made at a negative charge, since the search stops where PBEsol shows no level of the defect's own for more electrons, so such a state isn't ruled out.", "Another form of this crystal is 2 meV per atom lower, so this one may be unstable to a distortion that this supercell can't hold."]}, "run_times": {"this_property": ["Our DFT code, r²SCAN single point (6 atoms, 72 k-points): 6 s on 4 vCPUs (AMD EPYC).", "Our DFT code, HSE06 single point with band energies, 2 runs (6 atoms, 135 k-points): 45 s (bands at 2 k-points) and 61 s (bands at 4 k-points) on 16 vCPUs (AMD EPYC).", "Our DFT code, HSE06 single point (6 atoms, 135 k-points): 24 s on 16 vCPUs (AMD EPYC).", "Our DFT code, r²SCAN single point with band energies (6 atoms, 243 k-points, bands at 4 k-points): 8 s on 4 vCPUs (AMD EPYC).", "Our DFT code, r²SCAN DFPT permittivity and Born charges with their ground state, stopped by an error (6 atoms, 72 k-points): 63 s on 16 vCPUs (AMD EPYC).", "Our DFT code, HSE06 DFPT permittivity and Born charges with their ground state (6 atoms, 72 k-points): 11 min on 16 vCPUs (AMD EPYC).", "Our DFT code, r²SCAN DFPT Γ-point phonons with their ground state (6 atoms, 72 k-points): 5.8 min on 4 vCPUs (AMD EPYC).", "pydefect, finite-size charge corrections, 4 runs: 2 s each on 4 vCPUs, summing to 8 s.", "Its runs, timed or not, include those on the perfect crystal, and any on an element, but not those behind its hull of competing phases."]}}